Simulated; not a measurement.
{"formula": "Ca2ScWO6", "space_group": "C2/m", "property": "refractive index and optical absorption", "method": {"name": "r²SCAN+U by independent particles, moved to HSE06's gap, without excitons, local fields, phonons or spin–orbit coupling", "program": "dft", "known_error": "We have no test on magnets, and in our tests on 54 other crystals with direct gaps over 1.2 eV, it missed the refractive index measured below the gap by 3% on average."}, "notes": ["In a magnet one shift for all transitions is crude, and those within an ion's own shell, which colour many such crystals, are missing. If p, d or f levels of W form a band edge, spin–orbit coupling mixes them, which can brighten a weak or forbidden transition, though not one that parity forbids, and can shrink the spread between polarisations.", "Spin–orbit coupling, which is left out, may change the gap and this spectrum.", "The onsets share the error of HSE06's gap. In our one test on a magnet of a 4d or 5d metal HSE06's gap was about 2 eV wider than the measured one, and in 44 magnetic insulators of 3d metals it missed by 0.7 eV on average.", "The remaining notes are on the crystal's structure and ground state.", "The gap in r²SCAN+U may be too narrow, but a U on Mo or W can also open a gap in a crystal that is really a metal.", "The magnetic orders were compared without spin–orbit coupling, which is strong on W, and can change which is lowest.", "r²SCAN+U can choose the wrong magnetic order, or give one to a crystal that really has none.", "A U can give moments to a compound with one d electron that really has none, as it does the metal SrVO₃, and VO₂, whose ions really pair."], "caution": "Some of these results are doubtful; see the notes after them.", "values": {"refractive_index_at_long_wavelengths": 2.18, "electronic_permittivity": 4.75, "refractive_index_at_589_nm": 2.29, "refractive_index_at_589_nm_by_polarisation": {"at 60° from a": 2.24, "at 37° from c": 2.31, "at 27° from b": 2.32}, "birefringence_at_long_wavelengths": 0.037, "birefringence_at_589_nm": 0.086, "abbe_number": null, "onset_of_direct_absorption_at_1_per_μm_eV": 2.43, "onset_above_band_gap_eV": 1.17, "onset_of_direct_absorption_at_10_per_μm_eV": 2.78, "direct_absorption_at_589_nm_per_μm": 0.49, "efficiency_of_an_ideal_solar_cell_0.5_μm_thick_by_direct_absorption_percent": 9.8}, "structure": {"cell": {"a": 9.564, "b": 5.631, "c": 5.593, "beta": 125.75}, "sites": [["Ca", "4i", 0.2492, 0, 0.7742], ["Sc", "2a", 0, 0, 0], ["W", "2d", 0, 0.5, 0.5], ["O", "4i", 0.2645, 0, 0.3686], ["O", "8j", 0.059, 0.254, 0.805]], "relaxed_in": "r²SCAN+U (U = 3 eV on W)", "starting_structure": "a calculated one from the Alexandria database"}, "ground_state": {"method": "r²SCAN+U", "program": "dft", "energy_above_hull_meV_per_atom": 34, "magnetic_order": "antiferromagnetic"}, "notes_on_the_results": {"notes": ["Every transition is moved down by 0.02 eV, which makes the least direct gap 1.37 eV, as in HSE06. The band gap in HSE06 is 1.26 eV, and without phonons nothing is absorbed between the two.", "The transition across r²SCAN+U's least direct gap is forbidden or nearly so: its Kane energy 2|p|²/m is under 0.01 eV. The first transition at that point whose mean Kane energy is 1 eV or more lies 2.60 eV higher.", "Direct absorption that is under 1 per μm, but can still matter in a thick piece, begins at the least direct gap of 1.37 eV.", "Some polarisation reaches 1 per μm at 2.03 eV, but from 3.05 to 3.63 eV none does, and only at 3.70 eV do they all. The first polarisation lies at 45° from c and the last nearly perpendicular to the bc plane, 60° apart. In between, the strongest absorption falls back to 0.00 per μm, at 3.23 eV.", "Up to 8 eV, the mean ε₂, smoothed by 0.1 eV, has peaks of 1.8 at 2.8 eV, 4.1 at 5.3 eV and 5.0 at 6.6 eV.", "Light of 589 nm lies above the direct gap, so the index there is the real part of a complex one, which we haven't tested and which can change fast with the wavelength. The mean index rises by 0.1317 from 656 to 486 nm, for an Abbe number of 9.8, which doesn't count, since the crystal absorbs at or near those wavelengths.", "Sunlight (AM1.5G) offers 36.9 mA/cm² above the band gap of 1.26 eV, of which a film 500 nm thick on a mirror, with no reflection at its front, absorbs 11.3 by direct transitions. With only the radiative loss of a perfect absorber with that gap, a film's efficiency would be 9.8%.", "A weaker band lies below the main absorption, and the onset at 1 per μm may be either's.", "HSE06 can hold up moments and open a false gap in a compound of a 4d or 5d metal that is really a metal, as many ruthenates and molybdates are.", "The remaining notes are on the crystal's structure and ground state.", "The lowest calculated mixture of competing phases rests on the fitted energy of W, with which that metal's compounds are usually off by 0.1 eV for each of its atoms, and seldom by over 0.3. Alloys and other metal-rich compounds of W are left out in r²SCAN+U, and one of them might lower the mixture."]}, "run_times": {"this_property": ["HSE06 single point with band energies, 2 runs (20 atoms, 32 k-points, bands at 1 k-point, spin-polarised): 64 to 69 s each on 16 vCPUs (AMD EPYC).", "PBEsol+U single point, 2 runs (20 atoms, 12 k-points, spin-polarised): 9 s each on 4 vCPUs (AMD EPYC).", "PBEsol+U search for the lowest filling of the orbitals (20 atoms, 12 k-points, spin-polarised, light settings): 36 s on 4 vCPUs (AMD EPYC).", "r²SCAN+U single point with independent-particle optics (20 atoms, 196 k-points, 177 bands, k·p interpolation between the k-points, spin-polarised): 2.4 min on 16 vCPUs (AMD EPYC).", "r²SCAN+U single point with independent-particle optics (20 atoms, 196 k-points, 1 k-point for the optics, 66 empty bands, spin-polarised): 1.7 min on 16 vCPUs (AMD EPYC).", "Together these used 1.7 vCPU-hours."]}}